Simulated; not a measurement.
{"formula": "BaCaMg", "space_group": "Imma", "property": "relaxed structure and formation energy", "method": {"name": "r²SCAN", "program": "dft", "known_error": "On alloys and other crystals with few anions or none in our tests, it missed measured formation enthalpies by 0.05 eV per atom and volumes by 1.5% on average. Its competing phases and elements may have used any of our builds. Put on one zero, their energies agreed within 0.13 meV per atom in nine of ten, but about one magnetic run in fifty ended in another state."}, "notes": ["A learned potential took the relaxation's first steps, and DFT finished it. No distortion of lower symmetry was looked for, except any that an order of spins or orbitals brings, so the crystal may be unstable against one.", "The hull is built from a list of measured and predicted phases of these elements, in the same method. Most of those were relaxed by a learned potential and then loosely by DFT, which in a few left the potential's cell as it was.", "The states at the Fermi level are averaged over about 0.1 eV.", "The formation energy is relative to bcc Ba, fcc Ca and hcp Mg."], "caution": "Some of these results are doubtful; see the notes after them.", "structure": {"cell": {"a": 7.209, "b": 7.432, "c": 9.622}, "sites": [["Ba", "4e", 0, 0.25, 0.6128], ["Ca", "4a", 0, 0, 0], ["Mg", "4c", 0.25, 0.25, 0.25]], "relaxed_in": "r²SCAN", "before_relaxation": {"source": "a calculated one from the Alexandria database", "space_group": "Imma", "cell": {"a": 7.067, "b": 7.439, "c": 9.626}, "sites": [["Ba", "4e", 0, 0.25, 0.6142], ["Ca", "4a", 0, 0, 0], ["Mg", "4c", 0.25, 0.25, 0.25]]}}, "values": {"formation_energy_eV_per_atom": -0.014, "energy_above_hull_meV_per_atom": 52, "cohesive_energy_eV_per_atom": 1.96, "band_gap_eV": 0.0, "states_at_fermi_level_per_eV_per_atom": 1.03, "unenhanced_sommerfeld_coefficient_mJ_per_K2_per_mol_of_atoms": 2.42, "density_g_per_cm3": 2.6, "volume_Å3_per_atom": 42.96, "magnetic_order": "ferrimagnetic", "kind_of_order_is_decided_in_this_method": false, "net_moment_μB_per_formula_unit": 0.01, "dimensions_of_bonding": 3, "is_polar": false, "nearest_neighbours_Å": {"Ca–Mg": 3.53, "Ba–Mg": 3.93}, "neighbours": {"Ba": "6 Mg (2 at 3.93 and 4 at 4.34 Å), 6 Ca (2 at 4.16 and 4 at 4.20 Å) and 4 Ba (2 at 4.30 and 2 at 4.47 Å)", "Ca": "4 Mg at 3.53 Å, 2 Ca at 3.72 Å and 6 Ba (2 at 4.16 and 4 at 4.20 Å) [icosahedron]", "Mg": "4 Ca at 3.53 Å, 2 Mg at 3.60 Å and 6 Ba (2 at 3.93 and 4 at 4.34 Å) [icosahedron]"}, "lowest_mixture_of_other_formulas": [{"formula": "CaMg2", "space_group": "P6_3/mmc", "share_of_atoms": 0.5, "formation_energy_eV_per_atom": -0.131, "structure_is_from": "the Materials Project"}, {"formula": "Ba", "share_of_atoms": 0.333}, {"formula": "Ca", "share_of_atoms": 0.167}], "energy_above_that_mixture_meV_per_atom": 52}, "notes_on_the_results": {"notes": ["Another structure of this formula, one from Alexandria in space group I4mm, lies 10 meV per atom below the crystal. That structure has a formation energy of −0.024 eV per atom and 42.4 Å³ per atom, and is listed with 3 atoms in its primitive cell. On its own mesh of k-points, that structure's gap is zero in r²SCAN.", "The magnetic order is undecided, since a rougher run with opposed spins, which are slight within the atomic spheres, ended near or below parallel spins and wasn't followed up. DFT often gives a metal weak moments that the real one lacks, so this one's may not be real."]}, "run_times": {"relaxation_and_ground_state": ["The learned potential PET-MAD, first guess at the structure, which DFT may not use (6 atoms): 12 s on 4 vCPUs (AMD EPYC).", "r²SCAN single point, 8 runs: from 6 s (6 atoms, 5×5×5 k-mesh, light settings) to 62 s (6 atoms, 5×5×5 k-mesh, spin-polarised, light settings) on 4 vCPUs (Intel Xeon), summing to 4.8 min.", "r²SCAN single point, 2 runs (12 atoms, 64 k-points, spin-polarised, light settings): 18 to 39 s each on 16 vCPUs (Intel Xeon).", "r²SCAN relaxation, 4 runs (6 atoms): from 12 s (7×7×7 k-mesh, 5 steps) to 84 s (7×7×7 k-mesh, spin-polarised, 5 steps) on 16 vCPUs (Intel Xeon), summing to 3.0 min.", "r²SCAN relaxation (6 atoms, 144 k-points, 5 steps): 17 s on 4 vCPUs (Intel Xeon).", "r²SCAN single point with band energies (6 atoms, 7×7×7 k-mesh, bands at 176 k-points, spin-polarised): 46 s on 16 vCPUs (Intel Xeon).", "Together these used 96 vCPU-minutes."]}}